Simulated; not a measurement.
{"formula": "Y5Si4", "space_group": "Pnma", "property": "dilute substitutional solute", "of": {"solute": "P"}, "method": {"name": "r²SCAN supercell, relaxed in a fixed cell and corrected for its strain", "program": "dft", "known_error": "In pure non-magnetic metals, plain r²SCAN missed 22 measured heats of solution by 0.13 eV on average and up to 0.5, 32 changes of volume by 0.6 Å³ and up to 3.8, with transition metals' the worst, and 18 bindings with a vacancy by 0.07 eV and up to 0.2, and all three heats at saturation were 0.3 to 0.7 eV too high; no compound was checked; no magnet was checked in this functional."}, "notes": ["An element's sites are numbered in the order in which the structure lists them."], "caution": "The crystal's structure or ground state is in some doubt; see the notes after the results.", "values": {"replaces": "Si", "site": ["Si", "4c", 0.0173, 0.25, 0.6012], "heat_of_solution_from_its_element_eV": -2.64, "chemical_potential_of_the_replaced_atom_for_that_heat_from_its_element_eV": -1.37, "heat_of_solution_at_saturation_eV": 0.67, "change_of_volume_Å3_per_solute_atom": -2.6}, "structure": {"cell": {"a": 7.468, "b": 14.657, "c": 7.683}, "sites": [["Y", "4c", 0.1411, 0.25, 0.0099], ["Y", "8d", 0.0333, 0.598, 0.6835], ["Y", "8d", 0.1862, 0.622, 0.1788], ["Si", "4c", 0.0173, 0.25, 0.6012], ["Si", "4c", 0.2561, 0.25, 0.375], ["Si", "8d", 0.1406, 0.0416, 0.9743]], "relaxed_in": "r²SCAN", "starting_structure": "a calculated one from the Materials Project"}, "ground_state": {"method": "r²SCAN", "program": "dft", "energy_above_hull_meV_per_atom": 12, "magnetic_order": "ferromagnetic", "kind_of_order_is_decided_in_this_method": false}, "notes_on_the_results": {"notes": ["One atom of P took the place of one of Si or Y in a ferromagnetic supercell of 72 atoms that repeats every 10.7 Å, and the atoms were relaxed in the fixed cell. Each of six unlike sites was calculated.", "Its heat of solution on Si1 is −2.64 eV, counted from black P (space group Cmce; measured enthalpies usually start from red P or else from white P, which lies higher), so dissolving it gives off heat. That is for the growth of the host that favours the solute most, with a chemical potential, counted from the element at 0 K, of −1.37 eV for Si, in equilibrium with solid Y₅Si₃ from the Materials Project and solid YSi from the Materials Project. The heat would be −2.53 eV on Si2, −2.50 eV on Si3, 0.00 eV on Y2, 0.44 eV on Y1 and 1.41 eV on Y3, in the growth that favours each. At saturation the heat on Si1 is 0.67 eV, with chemical potentials, counted from the elements at 0 K, of −3.31 eV for P and −1.37 eV for Si, in equilibrium with solid YSi from the Materials Project and solid YP from the Materials Project. The higher the heat at saturation, the less dissolves.", "With the P on Si1, relaxing moves the nearest atoms: 1 Si by 0.20 Å outwards; 5 Y by between 0.08 Å inwards and 0.02 Å outwards. The P ends 0.24 Å off the site, and as nearest neighbours has 8 Y at 2.80 to 3.23 Å and 1 Si at 2.91 Å. By the cell's stress and the host's bulk modulus, each atom of P would shrink the crystal by 2.6 Å³, or 11% of a mean atom's volume. The P has next to no moment. It changes the crystal's net moment by −2.69 μB.", "On Si2 the P would change the volume by −2.3 Å³, and has 8 Y at 2.84 to 3.20 Å and 1 Si at 2.88 Å. On Si3 it would change the volume by −4.3 Å³, and has 7 Y at 2.75 to 3.27 Å and 1 Si at 2.97 Å. On Y2 it would change the volume by +9.7 Å³, ends 2.13 Å off the site, and has 1 Si at 2.26 Å and 2 Y at 2.60 to 2.67 Å. On Y1 it would change the volume by +0.9 Å³, ends 1.09 Å off the site, and has 1 Si at 2.24 Å.", "No site between the atoms was calculated. Each cell was relaxed again after the P had been pushed 0.3 Å off its place, so that no symmetry could hold it. That gained no more than 0.02 eV. A lower form may still have been missed. Zero-point motion and the entropy of vibrations are left out.", "The remaining notes are on the crystal's structure and ground state.", "The magnetic order is undecided, since the lowest states are too close to rank with confidence. DFT often gives a metal weak moments that the real one lacks, so this one's may not be real."]}, "run_times": {"this_property": ["Choice of a supercell: 2 s on 16 vCPUs (AMD EPYC).", "r²SCAN single point (36 atoms, 216 k-points, spin-polarised): 2.5 min on 16 vCPUs (AMD EPYC).", "r²SCAN single point, 8 runs (spin-polarised): from 1.9 min (36 atoms, 216 k-points) to 16 min (72 atoms, 108 k-points) on 16 vCPUs (AMD EPYC), summing to 82 min.", "r²SCAN relaxation in a fixed cell, 18 runs (72 atoms, 16 k-points, spin-polarised): from 3.2 min (4 steps) to 10 min (19 steps) on 16 vCPUs (AMD EPYC), summing to 87 min.", "Together these used 46 vCPU-hours.", "Its runs, timed or not, include those on the perfect crystal, but not any shared ones behind its elements' energies and its competing phases."]}}